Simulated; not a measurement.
{"film": "amorphous In₂O₃", "defect": "an oxygen vacancy", "series": "Oxygen vacancies in amorphous In₂O₃, from site to site", "method": "Plane-wave PAW DFT in our DFT code, at the one k-point (¼, ¼, ¼) and at the film's own fixed lattice. r²SCAN found the structures, with the middle of a smooth cutoff at 330 eV in the searches and then at 540 eV. HSE06, DD-PBE0 and HISS are single points at those structures, at 510 eV. DD-PBE0 has 1/ε∞ = 0.243 of exact exchange, by the film's calculated ε∞, and HISS is a double range-separated hybrid. An even number of electrons was relaxed without spin, and then tested for a lower magnetic state in r²SCAN, but in the hybrids only at saddles with a narrow gap. \"HSE06, relaxed\" is no single point, but has each structure converged again in HSE06. At each charge DFT relaxed starting structures about the site, and for a full shell that stayed there a learned potential proposed more. The lowest form at the site was taken, which needn't be the lowest in the cell. Where hops were searched, it then settled, step by step, into any lower minimum that it reaches with its electrons kept, either over less than 0.2 eV or, if that minimum is no hop away, by a way no higher than its lowest hop. Values are for the settled form unless they say otherwise. A vacancy lies at that O site of the perfect film which is left over when all O are matched to those by the least movement, so it can move while trapped electrons stay on some of the same metals. An ionised one often settles at another site, and its main level then includes that move. Annealing, which wasn't done, would let an ionised one find lower sites and the glass close up further about it, and so raise its levels. A formation energy has the Fermi level at the conduction edge, counts O from ½O₂ and H from ½H₂ at rest, and has Kumagai and Oba's correction for a charge's images. A level (q/q′) is the Fermi level at which those charges tie. Levels are counted from the same method's conduction edge in the perfect cell, with its atoms at rest, so a negative one is in the gap and a positive one in the band. That edge is at Γ, from a 2×2×2 mesh. Electrons that spread over more than a quarter of the atoms are the band's, and give no value. Atoms' shares and charges, lengths and harmonic wavenumbers are r²SCAN's. A free energy adds the ideal gas and three modes for each atom that comes or goes, and no other change in the film's vibrations or edges. To see whether the glass itself had relaxed, each full shell's form was undone, with any missing O put back in the best of up to 25 holes. A form one hop away wasn't, and may include such a gain. It's the end of one of the lowest few hops, and others may end lower. In, Ga and Zn count as bonded to O within 2.65, 2.35 and 2.5 Å, and to H within 2.45, 2.2 and 2.25. A bond to O is broken or made if it passes that by 0.15 Å on both sides. Coordinates are in Å from the O, the vacant site, the H or the middle of two H.", "film's_making": "The film is modelled by 7 cubic, periodic and stoichiometric cells of 180 atoms, with no surface and no hydrogen of their own. A learned potential cooled each from a melt, at 30 K/ps from 1,900 to 700 K, at no pressure. Most compositions were cooled more slowly, but those like this one then tend to crystallise. 5 more of this film's cells were dropped for beginning to crystallise. r²SCAN relaxed the cells to zero pressure, though a cube keeps a shear stress of about 1 GPa, and aged them: it put a vacancy (neutral, and +2) or a proton at each O, or a hydride beside each metal atom, relaxed, undid that and relaxed again, and kept any form that was over 0.04 eV lower with no O–O or metal–metal bond. A wider search can still find lower ones. A sputtered or ALD film isn't made so, and its structure may differ.", "known_errors": "At 34 sites r²SCAN's search was repeated with twice the effort and another seed. Of their 60 forms, 49 kept their energy within 0.05 eV. Seven came out lower, by up to 0.4 eV (about 30% of r²SCAN's gap), and four higher, by up to 0.75. Forms in five compositions were relaxed again in cells eight times as large, in r²SCAN at the lower cutoff and with no new search. Some bare vacancies then gave their electrons to the band, and fell by 0.4 to 1.5 eV (30% of r²SCAN's gap or more), so the small cell can hold forms that a film wouldn't. They were all three neutral ones whose filled level lay within 0.3 eV of the conduction edge, three of 13 from there to 0.7, and seven of nine at +1 within 0.6, but none of 13 deeper forms. With electrons kept at the defect, 39 levels moved by 0.05 eV (root mean square; 4% of that gap), and 81 formation energies by 0.06, but 20 others, in which more than five atoms move over 0.5 Å, by 0.18 (15%). At the same structures, 16 r²SCAN levels differed in VASP by 0.04 eV, and 40 formation energies by 0.07 (root mean squares; 3 and 5% of the gap). From each method's conduction edge, 29 levels lay on average 0.57 eV higher in r²SCAN than in the RPA with G₀W₀'s edge, and 0.40 higher in HSE06 (19 and 14% of G₀W₀'s gap). DD-PBE0's and HISS's differed from the RPA's by 2 and 5% of it (root mean squares), though their gaps are 17% wider. Where the ionised vacancy barely stays at its site, how far it settles depends on the search. ", "lab_check": "We found no measured thermodynamic level or formation energy of this defect in an amorphous film, so those and their trends with composition are unchecked. In crystalline ZnO, each method makes the vacancy deep, with no stable +1 charge, as is observed. Its filled level's depth there was 32% (1.0 eV) less than its absorption peak's energy in HSE06, which misses our bar of 0.8 eV, and 9 to 11% less in DD-PBE0 and HISS. With no bar set, 53 neutral vacancies' filled levels in amorphous InGaZnO₄ were compared with the mean optical depths of states in two sorts of transistor, which were put down to vacancies only by comparison with DFT. On average HSE06's were 17 and 31% too shallow, DD-PBE0's 36 and 13% too deep, and HISS's within 15%. HSE06's gap of amorphous InGaZnO₄ is 21% under measured ones, and DD-PBE0's and HISS's are 8 to 9% over.", "cell": {"atoms": "In72 O108", "side_Å": 13.45, "film's_density_g/cm³": 6.77}, "site": "cell 6, site 78 (In4), an O that was chosen at random, apart from its cell's others", "that_O_in_the_perfect_film": {"its_metals_(and_how_many_O_each_has)": "In at 2.12 Å (5 O), In at 2.13 Å (5 O), In at 2.26 Å (6 O), In at 2.36 Å (6 O)", "Bader_charge_e": -1.29, "electron's_potential_energy_over_the_mean_at_O_eV": -0.25, "atoms_within_3.5_Å_xyz": "O 0.00 0.00 0.00; In -1.23 -0.31 -1.70; In -0.36 -0.50 2.04; In 1.86 -0.97 -0.83; In 0.96 2.15 0.03; O 0.70 1.42 2.23; O 0.75 -0.44 -2.65; O 2.69 0.88 0.10; O -0.05 2.37 -1.74; O 0.76 -2.83 -0.73; O 1.57 -1.29 2.32; O -1.81 -2.03 1.65; O -2.40 -1.97 -0.90; O -2.81 1.02 -1.67"}, "cell's_gap_eV": {"r²SCAN": 0.92, "HSE06": 1.88, "DD-PBE0": 2.5, "HISS": 2.83, "HSE06, relaxed": 1.95}, "calculated_static_permittivity_in_the_correction": 15.9, "charges": [{"charge": "+2", "starting_structures": "27, of which 4 went to another place or bonding", "has_settled_at_another_O_site": {"its_metals_(and_how_many_O_each_has)": "In at 2.05 Å (6 O), In at 2.13 Å (6 O), In at 2.14 Å (6 O)", "Bader_charge_e": -1.31, "electron's_potential_energy_over_the_mean_at_O_eV": 0.41}, "from_the_chosen_site_Å": 2.94, "film's_change": {"furthest_move": "O by 2.43 Å", "move_over_0.5_Å": "7 O and 2 In", "bonds_broken": "7 In–O", "bonds_made": "9 In–O"}, "atoms_within_3.5_Å_xyz": "In 1.18 -0.18 1.91; In 0.93 1.80 -1.02; O -0.02 -1.92 1.48; O 2.14 1.21 0.60; In -2.26 0.17 -1.26; O -0.95 1.83 -1.67; O 1.67 0.19 -2.36; In -1.21 -2.78 -0.06; O -2.69 1.31 0.55; O -2.72 -1.39 0.12; O -1.15 -1.06 -2.63; O 0.78 -2.86 -0.95; O 0.58 1.61 2.77; O -0.03 3.22 0.61; In 2.36 -1.72 -1.92", "formation_energy_eV": {"r²SCAN": 2.29, "HSE06": 2.26, "DD-PBE0": 2.83, "HISS": 3.34, "HSE06, relaxed": 2.31}, "of_which_the_images'_correction_in_r²SCAN_eV": 0.29, "a_lower_form_one_hop_away": {"hop": "the vacancy moves", "barrier_in_r²SCAN_eV": 0.53, "formation_energy_eV": {"r²SCAN": 1.43, "HSE06": 1.51, "DD-PBE0": 2.07, "HISS": 2.62, "HSE06, relaxed": 1.54}}, "formation_energy_at_the_chosen_site,_before_it_settles_eV": {"r²SCAN": 2.83, "HSE06": 2.84, "DD-PBE0": 3.4, "HISS": 3.99, "HSE06, relaxed": 2.88}}, {"charge": "+1", "starting_structures": "4, of which 3 gave electrons to the conduction band", "trapped_electrons": {"of_the_highest_filled_level": "In with 4 O has 19% (and gains 0.32 e), In with 4 O has 12% (and gains 0.26 e)", "closest_of_those_metals": "In–In at 3.65 Å, against 3.84 in the perfect film"}, "film's_change": {"furthest_move": "O by 0.82 Å", "move_over_0.5_Å": "2 O", "bonds_broken": "2 In–O", "bonds_made": "1 In–O"}, "trapped_electrons'_Kohn–Sham_level_eV": {"r²SCAN": -0.24, "HSE06": -0.6, "DD-PBE0": -1.18, "HISS": -1.06, "HSE06, relaxed": -0.62}, "formation_energy_eV": {"r²SCAN": 3.56, "HSE06": 3.48, "DD-PBE0": 3.77, "HISS": 4.31, "HSE06, relaxed": 3.51}, "of_which_the_images'_correction_in_r²SCAN_eV": 0.1}, {"charge": "0", "starting_structures": "35, of which 5 gave electrons to the conduction band", "trapped_electrons": {"of_the_highest_filled_level": "In with 4 O has 20% (and gains 0.60 e), In with 4 O has 15% (and gains 0.47 e)", "closest_of_those_metals": "In–In at 3.09 Å, against 3.84 in the perfect film"}, "film's_change": {"furthest_move": "O by 0.81 Å", "move_over_0.5_Å": "3 O and 2 In", "bonds_broken": "2 In–O", "bonds_made": "1 In–O"}, "atoms_within_3.5_Å_xyz": "In -0.62 -0.28 1.55; In -1.28 -0.33 -1.47; In 1.91 -1.03 -0.74; O 1.33 -1.16 1.56; O 0.72 -0.42 -2.45; O 0.65 1.49 2.04; In 1.13 2.41 0.06; O 2.64 0.91 0.03; O -0.03 2.43 -1.63; O 0.73 -2.91 -0.64; O -1.98 -2.05 1.67; O -2.49 -2.06 -0.88; In 2.57 0.51 2.19; O -2.83 1.03 -1.69", "trapped_electrons'_Kohn–Sham_level_eV": {"r²SCAN": -0.36, "HSE06": -0.81, "DD-PBE0": -1.4, "HISS": -1.28, "HSE06, relaxed": -0.93}, "formation_energy_eV": {"r²SCAN": 3.56, "HSE06": 3.29, "DD-PBE0": 3.3, "HISS": 3.79, "HSE06, relaxed": 3.28}}], "level_(+2/0)_from_the_conduction_edge_eV": {"r²SCAN": 0.63, "HSE06": 0.52, "DD-PBE0": 0.24, "HISS": 0.22, "HSE06, relaxed": 0.49}, "that_level_with_the_lower_forms_one_hop_away_eV": {"r²SCAN": 1.06, "HSE06": 0.89, "DD-PBE0": 0.62, "HISS": 0.58, "HSE06, relaxed": 0.87}, "stable_charge_at_the_conduction_edge,_before_any_hop": {"r²SCAN": "+2", "HSE06": "+2", "DD-PBE0": "+2", "HISS": "+2", "HSE06, relaxed": "+2"}, "those_methods_agree_on_it": true, "levels_with_every_charge_at_the_chosen_site_eV": {"(+2/0)": {"r²SCAN": 0.36, "HSE06": 0.23, "DD-PBE0": -0.05, "HISS": -0.1, "HSE06, relaxed": 0.2}, "(+2/+1)": {"r²SCAN": 0.73, "HSE06": 0.64, "DD-PBE0": 0.37, "HISS": 0.32, "HSE06, relaxed": 0.64}, "(+1/0)": {"r²SCAN": 0.0, "HSE06": -0.18, "DD-PBE0": -0.47, "HISS": -0.52, "HSE06, relaxed": -0.23}}, "correlation_energy_U_there,_the_second_electron's_level_less_the_first's_eV": {"r²SCAN": -0.73, "HSE06": -0.82, "DD-PBE0": -0.84, "HISS": -0.84, "HSE06, relaxed": -0.86}, "notes": ["At charge +2, the film doesn't go back once the defect is undone, but in r²SCAN stays 0.12 eV over where it began.", "At charge +1, in r²SCAN, the highest filled level lies over the conduction edge or within 0.6 eV of it, so in a larger cell the band may take its electrons."], "note_on_the_runs": "A run of rough relaxations has up to four, with the time of all and the steps of the longest.", "run_times": ["rough r²SCAN relaxations of a search, in our DFT code, 48 runs (179 to 180 atoms): 38 to 1,094 s each on 8 vCPUs (AMD EPYC).", "relaxations with a learned potential, and not DFT, 2 runs (179 atoms): 6 s each on one shared H100.", "r²SCAN relaxation and single point, in our DFT code, 5 runs (179 to 180 atoms): 259 to 420 s each on 8 vCPUs (AMD EPYC).", "single points in HSE06, DD-PBE0, HISS, with the search for lower states, in our DFT code, 5 runs (179 to 180 atoms): 37 to 163 s each on one H200.", "HSE06 relaxation and single point, in our DFT code, 5 runs (179 to 180 atoms): 19 to 66 s each on one H200.", "rough r²SCAN relaxations of a search, in our DFT code (179 atoms): 387 s on 4 vCPUs (AMD EPYC).", "the molecule O₂ in each method, in our DFT code (2 atoms): 53 s on one H200.", "r²SCAN force constants by finite differences, in our DFT code (180 atoms): 383 s on 8 vCPUs (AMD EPYC).", "r²SCAN relaxation and single point, in our DFT code (180 atoms): 14 s on one H200.", "single points in r²SCAN, HSE06, DD-PBE0, HISS, with the search for lower states, in our DFT code (180 atoms): 143 s on one H200.", "single points in HSE06, with the search for lower states, in our DFT code (180 atoms): 47 s on one H200."]}